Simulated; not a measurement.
{"material": "amorphous Bi₂O₃", "nominal_atomic_percent": {"Bi": 40.0, "O": 60.0}, "how_its_cells_were_made": "The learned potential PET-MAD-S 1.6 cooled 6 melts of about 100 atoms (starting temperature 3900 to 4200 K) at 86 to 91 K/ps, with its pressure corrected to DFT's, to 45% of their starting temperature, and then to 300 K in a few ps. VASP, in r²SCAN+rVV10 without spin, then relaxed each glass's atoms and volume at 0 K. Springs kept the hot anions from pairing. So fast a quench leaves more disorder than a real glass has, and the composition may really crystallise or unmix.", "cell": "Number 5 of 6. One cell's values scatter about the glass's.", "atoms_in_the_cell": {"Bi": 40, "O": 60}, "structure": {"method": "A learned potential's quench, last relaxed in r²SCAN+rVV10 by our DFT code.", "cubic_cell_side_angstrom": 12.299, "positions_angstrom": {"Bi": [[4.61, 4.48, 7.43], [6.93, 4.1, 0.47], [1.82, 0.1, 11.62], [6.93, 10.55, 7.36], [4.13, 9.52, 9.98], [0.1, 1.03, 8.53], [9.38, 9.84, 1.14], [5.21, 6.17, 10.56], [11.0, 6.44, 7.78], [3.41, 11.37, 3.26], [2.71, 7.19, 7.59], [3.96, 4.37, 4.15], [2.13, 5.96, 0.72], [0.31, 9.15, 9.29], [7.19, 3.28, 5.45], [1.03, 5.76, 3.94], [5.16, 2.24, 10.24], [4.14, 1.83, 1.19], [9.66, 0.25, 5.54], [4.01, 8.01, 4.35], [7.99, 7.0, 3.01], [8.16, 1.01, 8.74], [7.12, 10.52, 3.83], [6.76, 7.14, 6.31], [10.15, 8.84, 5.21], [8.01, 4.48, 8.82], [1.17, 9.21, 0.45], [12.11, 11.6, 3.04], [5.3, 8.52, 0.96], [6.18, 11.8, 0.13], [0.21, 2.73, 1.83], [10.66, 5.37, 0.97], [9.89, 4.75, 4.54], [10.37, 2.27, 11.34], [2.07, 3.33, 10.69], [1.37, 10.71, 6.16], [9.3, 1.83, 2.56], [4.67, 0.48, 6.72], [8.22, 7.76, 10.91], [10.07, 11.15, 10.32]], "O": [[2.3, 6.82, 2.64], [11.08, 1.07, 3.56], [1.34, 12.07, 4.34], [8.45, 11.23, 8.87], [9.49, 6.21, 9.2], [10.76, 8.48, 7.4], [10.04, 6.29, 2.93], [8.78, 9.01, 3.23], [4.04, 3.16, 5.82], [6.31, 8.16, 4.46], [0.38, 6.94, 8.89], [6.46, 5.93, 8.71], [3.95, 3.34, 11.76], [6.58, 3.81, 10.69], [9.15, 2.35, 4.85], [1.97, 3.92, 3.57], [6.14, 1.98, 0.38], [8.46, 4.41, 6.67], [11.2, 10.68, 4.75], [4.66, 10.13, 12.06], [3.73, 3.54, 9.2], [5.96, 8.23, 10.64], [6.21, 3.19, 7.87], [5.6, 11.95, 8.46], [5.56, 11.13, 5.7], [1.97, 9.14, 7.92], [7.05, 6.18, 11.86], [10.19, 1.23, 8.27], [0.65, 7.21, 0.02], [0.16, 11.29, 8.36], [11.93, 0.86, 10.59], [9.01, 0.5, 11.08], [4.0, 0.56, 11.82], [2.79, 11.96, 6.98], [3.76, 7.32, 0.15], [2.91, 5.85, 5.2], [0.3, 5.17, 1.97], [10.55, 3.68, 2.61], [11.9, 3.72, 0.0], [8.94, 3.73, 0.37], [2.63, 9.61, 4.69], [8.91, 7.84, 0.68], [4.46, 7.94, 6.58], [2.08, 11.75, 1.66], [8.58, 12.12, 3.74], [8.53, 10.11, 5.72], [5.2, 12.27, 1.95], [7.7, 0.32, 6.71], [4.26, 9.48, 2.55], [10.84, 1.39, 0.91], [2.04, 9.52, 10.76], [5.9, 5.32, 5.63], [8.65, 9.97, 11.39], [7.26, 10.4, 1.44], [7.97, 4.45, 3.75], [8.64, 6.83, 5.1], [2.17, 1.4, 9.85], [11.67, 9.93, 12.06], [1.76, 2.02, 0.23], [3.7, 7.46, 9.42]]}}, "density": {"method": "The volume that VASP's r²SCAN+rVV10 gave after the learned potential's quench.", "known_error": "It was 4% from the measured density (root mean square) in 45 oxide glasses and dense films.", "g_per_cm3": 8.32}, "thermal_conductivity": {"method": "Calculated by the harmonic theory of Allen and Feldman, in r²SCAN+rVV10 without spin, by our plane-wave PAW DFT code. That relaxed the cell's atoms again at its volume, to 0.003 eV/Å, and found its force constants by perturbation theory, at 500 eV and Γ. They were interpolated to 4×4×4 wavevectors, with the long-ranged forces of the Born charges. A mode's diffusivity sums its couplings to the others by the heat flux, and we gave that sum's delta function a Gaussian's standard deviation of 0.69 meV, which is four spacings of the lower half of the modes. The modes have Bose–Einstein statistics, and the structure is frozen at every temperature. Anharmonicity, the long free paths of sound waves, any electrons' heat and a film's interfaces are left out.", "known_error": "It usually reads low, and it failed its check on films. For about 55 bulk oxide glasses at room temperature, it gave a median 0.8 of the measured value, and 0.65 to 1.1 for eight in ten. About a quarter of those were measured as diffusivities, which we multiplied by our own heat capacities. For 19 oxide and nitride films the median was 0.8 too, but that range was 0.5 to 1.6, and it predicted the changes between one laboratory's films no better than assuming none. In–Zn and In–Ga–Zn oxides read 0.45 to 0.75, and no oxide of Hf or Zr could be checked. Other temperatures are nearly unchecked, and the cold values can be much lower still, as Si₃N₄'s was at 100 K.", "cautions": ["Some of these results are doubtful; see the notes after them."], "at_300_k_w_per_m_k": 0.486, "along_x_y_and_z_at_300_k_w_per_m_k": [0.494, 0.496, 0.467], "by_temperature_w_per_m_k": {"100 K": 0.278, "150 K": 0.36, "200 K": 0.419, "250 K": 0.459, "300 K": 0.486, "400 K": 0.518, "500 K": 0.535, "600 K": 0.545}, "notes_on_the_results": {"cautions": ["In this cell, some interpolated modes away from Γ are imaginary, and are left out."]}}, "dielectric_response": {"method": "Perturbation theory in r²SCAN+rVV10 by our DFT code, on a shifted 2×2×2 mesh, with the ions' part from the harmonic modes at Γ. One soft mode can dominate that part in a cell.", "known_error": "These weren't themselves checked against measurements. In 356 oxide cells both constants were a median 2% above those of a method in VASP, whose static constant erred by about 25% against measured oxides. That one was 1.6 to 1.8 times too high for five of nine films with much La or Zr, and only 0.4 to 0.6 of the four highest measured constants, those of Nb₂O₅, SrTa₂O₆, LaLuO₃ and a bismuth borate.", "electronic_dielectric_constant": 5.22, "static_dielectric_constant": 39.9, "mean_born_charges_e": {"Bi": 3.87, "O": -2.58}}, "run_times": ["r²SCAN+rVV10 relaxation, perturbation theory with a field and Allen–Feldman sums in our DFT code (100 atoms): 786 s on 16 vCPUs (AMD EPYC)."]}